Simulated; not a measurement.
{"formula": "Ac2ZnCoO6", "space_group": "R-3", "property": "refractive index and optical absorption", "method": {"name": "r²SCAN+U by independent particles, moved to HSE06's gap, without excitons, local fields, phonons or spin–orbit coupling", "program": "dft", "known_error": "We have no test on magnets, and in our tests on 54 other crystals with direct gaps over 1.2 eV, it missed the refractive index measured below the gap by 3% on average."}, "notes": ["In a magnet one shift for all transitions is crude, and those within an ion's own shell, which colour many such crystals, are missing.", "The onsets share the error of HSE06's gap. In our tests on 44 magnetic insulators of 3d metals, HSE06 missed the measured gap, mostly an edge of absorption, by 0.7 eV on average, and was usually too wide.", "The remaining notes are on the crystal's structure and ground state.", "In our tests on oxides, the gap in r²SCAN with a U missed measured ones by 0.5 eV on average, and was about as often too wide as too narrow.", "r²SCAN+U can choose the wrong magnetic order, or give one to a crystal that really has none."], "caution": "Some of these results are doubtful; see the notes after them.", "values": {"refractive_index_at_long_wavelengths": 2.51, "electronic_permittivity": 6.31, "refractive_index_at_589_nm": 2.78, "refractive_index_at_589_nm_by_polarisation": {"across c": 2.77, "along c": 2.79}, "birefringence_at_long_wavelengths": 0.007, "birefringence_at_589_nm": 0.017, "abbe_number": null, "onset_of_direct_absorption_at_1_per_μm_eV": 2.76, "onset_above_band_gap_eV": 0.76, "onset_of_direct_absorption_at_10_per_μm_eV": 2.94, "direct_absorption_at_589_nm_per_μm": 0, "efficiency_of_an_ideal_solar_cell_0.5_μm_thick_by_direct_absorption_percent": 6.0}, "structure": {"cell": {"a": 5.56, "c": 13.559}, "sites": [["Zn", "3a", 0, 0, 0], ["Co", "3b", 0, 0, 0.5], ["Ac", "6c", 0, 0, 0.25], ["O", "18f", 0.0133, 0.4857, 0.247]], "relaxed_in": "r²SCAN+U (U = 2.3 eV on Co)", "starting_structure": "a guess, made by putting other elements into another crystal's structure, and relaxing or resizing it with learned potentials"}, "ground_state": {"method": "r²SCAN+U", "program": "dft", "energy_above_hull_meV_per_atom": 0, "magnetic_order": "antiferromagnetic"}, "notes_on_the_results": {"notes": ["Every transition is moved up by 1.06 eV, which makes the least direct gap 2.47 eV, as in HSE06. The band gap in HSE06 is 2.00 eV, and without phonons nothing is absorbed between the two.", "The transition across r²SCAN+U's least direct gap is forbidden or nearly so: its Kane energy 2|p|²/m is under 0.01 eV. The first transition at that point whose mean Kane energy is 1 eV or more lies 2.79 eV higher.", "Some polarisation reaches 1 per μm at 2.68 eV, and at 2.83 eV all of them do, a spread of 0.16 eV. By axis, it is first reached at 2.74 eV across c and 2.82 eV along c.", "Up to 9 eV, the mean ε₂, smoothed by 0.1 eV, has peaks of 10 at 3.2 eV, 6.9 at 4.2 eV and 1.8 at 6.5 eV.", "The mean index rises by 0.3454 from 656 to 486 nm, for an Abbe number of 5.2, which doesn't count, since the crystal absorbs at or near those wavelengths.", "Sunlight (AM1.5G) offers 14.5 mA/cm² above the band gap of 2.00 eV, of which a film 500 nm thick on a mirror, with no reflection at its front, absorbs 3.9 by direct transitions. With only the radiative loss of a perfect absorber with that gap, a film's efficiency would be 6.0%. With so indirect a gap a real film also absorbs with a phonon's help, as silicon does, and could be far more efficient.", "The order of its spins splits polarisations that the given structure makes alike, so the spread of the onsets is unsure, and the birefringence may owe something to that order."]}, "run_times": {"this_property": ["HSE06 single point with band energies (20 atoms, 36 k-points, bands at 7 k-points, spin-polarised): 76 s on 32 vCPUs (AMD EPYC).", "r²SCAN+U single point with independent-particle optics, 2 runs (20 atoms, 162 k-points, spin-polarised): 73 s (1 k-point for the optics, 84 empty bands) and 37 min (113 empty bands, k·p interpolation between the k-points) on 16 vCPUs.", "Together these used 11 vCPU-hours."]}}